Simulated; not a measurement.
{"step": "AlH3(N(CH3)3)* → AlH3* + N(CH3)3*", "face": "IrAl(110)", "about": "Part of a network of reactions for the thermal atomic layer deposition of IrAl on itself. The slab was cut from the crystal at rev-vdW-DF2's lattice (a = 3.006 Å), and is 6.5 Å thick, with its lowest 50% of atoms held and Al and Ir outermost. In rev-vdW-DF2 it had the lowest surface energy, by only 1 to 3%, of 8 endings of 5 low-index faces that aren't polar, each in its smallest cell, at chemical potentials midway between those of the film's equilibria with its two neighbouring solids. In rev-vdW-DF2's tests of this slab with Cl, CO and an adatom, a finer k-mesh than the energies' moved an energy of adsorption by up to 0.04 eV (2.2%), a wider cell (where the site was the same) by 0.02 eV (1.0%), and more held layers by 0.08 eV (4.1%), where the percentages are of those energies' mean size.", "method": "Plane-wave PAW DFT in our DFT code. rev-vdW-DF2 made the structures and vibrations, from starts that learned potentials proposed, and r²SCAN+rVV10, optB88-vdW and RPBE are single points on those structures. optB88-vdW is close kin to rev-vdW-DF2, so their agreement shows little, and RPBE has no dispersion, so it binds large fragments too weakly. A star marks what is adsorbed. Each fragment is alone in its cell on a clean face, where a film that grows is crowded and rough. Energies are electronic, with no zero-point energy unless they say so. The slab is Al32Ir32, with its lowest 32 atoms held, in a cell of 1.02 nm² by 25 Å, with a dipole correction. Its k-mesh is 2×2 shifted for structures and 3×3 for energies, which are extrapolated from a Gaussian smearing of 0.2 eV. Each energy had a search for lower electronic states. rev-vdW-DF2's also tested for a magnet, and the other methods have spin only where it found one. Wavenumbers are with the slab held still, so by the reduced mass the stretch of a bond to one of its atoms is too low, by up to about half where that atom is much the lighter. Reactants and products are each at their lowest found, and apart, from runs that aren't among those timed here. For a metal complex that any cycle doses, a whole silane, H2, O2, O3 and N2O, that is only among the forms in which it lands from the gas. Free molecules and solids were relaxed in rev-vdW-DF2 too, in cells and meshes of their own, and each method has one cutoff for them and the slab. Atoms count as bonded within 1.22 times the sum of their covalent radii plus 0.1 Å, and hollows of different stacking aren't told apart.", "search": "The learned potential PET-MAD began 18 scans and 40 guesses with the bonds half made, and refined the lowest, which it also tried at 24 other places. Another learned potential climbed from 32 copies of the lowest tops. DFT tried 1 of the lowest paths, and a lower one may exist. Moves between sites and conformers are taken to be faster than the step. One calculator jumped between all these structures, which is the likely cause of any warning on its trajectory's energy.", "known_errors": ["Against 15 barriers of small molecules on Ru, Rh, Ir and NiAl, derived from measurements (three are those of functionals that match molecular beams, one of them RPBE), the mean absolute error was 0.41 eV (46% of the mean size) in rev-vdW-DF2, 0.50 (55%) in r²SCAN+rVV10, 0.35 (39%) in optB88-vdW and 0.16 (18%) in RPBE. On average rev-vdW-DF2 put the 7 from the gas 0.56 eV (77%) too low, the 5 splittings on the surface 0.29 eV (31%) too low and the 3 recombinations 0.28 eV (22%) too high. In rev-vdW-DF2, 29 differences between them of over 0.2 eV (0.87 on average) were 58% off, and 86% had the right sign. So rev-vdW-DF2 missed our pass mark (0.2 eV and 25%, with differences under 50% off and 85% right in sign). RPBE met it. Trends between faces are barely tested. No measured case had a halogen, a precursor or a large ligand, or was on Mo or a silicide.", "In all 26 whole reactions that were checked against tabulated enthalpies (of metal halides, carbonyls and RuO₄), all four methods put the way from the gaseous precursor to the film too far uphill, by a mean 1.6 to 1.9 eV a molecule (47% to 57% of the mean size). Their spread doesn't show this error, and how it's shared among the steps is unknown.", "A random 162 steps were searched again on PET-MAD alone, about three times as hard and from another seed. In rev-vdW-DF2 its top was over 0.1 eV lower (about 14% of a typical barrier) in 24, and that much higher in 11. Only 10 of the lower ones were converged saddles that lead to the products, and those were at most 0.5 eV lower.", "As a test of the program alone, VASP made r²SCAN+rVV10 single points on the same structures for 1099 steps of smaller fragments without spin. Its barriers differed from our DFT code's by a mean 0.004 eV (0.6% of their mean size), and by at most 0.03."], "outcome": "The top is a saddle that was converged on DFT's forces, with a negative curvature along its mode. DFT relaxations from its two sides gave the structures before and after it. Those could stop at 0.05 eV/Å, so either may be a shelf and no true minimum.", "top_above_the_reactants_eV": {"rev-vdW-DF2": 0.89, "r²SCAN+rVV10": 1.0, "optB88-vdW": 0.88, "RPBE": 0.71, "range": "0.29 eV, 33% of their mean size (0.12 eV without RPBE)"}, "top_above_the_free_molecule_eV": {"rev-vdW-DF2": -2.77, "r²SCAN+rVV10": -3.23, "optB88-vdW": -2.61, "RPBE": -2.04, "range": "1.19 eV, 45% of their mean size (0.62 eV without RPBE)", "signs": "agree"}, "reaction_energy_eV": {"rev-vdW-DF2": 0.22, "r²SCAN+rVV10": 0.28, "optB88-vdW": 0.21, "RPBE": 0.37, "range": "0.16 eV, 59% of their mean size (0.07 eV without RPBE)", "signs": "agree"}, "rates": {"about": "By transition-state theory, at kT/h over the highest in free energy of the top and the two sides, with no tunnelling, diffusion or count of equivalent paths. Where two fragments meet, a constant is per site, and is to be multiplied by both coverages. The adsorbate's atoms vibrate harmonically on a rigid slab, with imaginary modes and those under 50 cm⁻¹ raised to that, which understates the entropy of what is loosely bound.", "°C": [200, 300, 400], "forward": {"rev-vdW-DF2_zero_point_change_to_the_top_eV": -0.08, "rev-vdW-DF2_prefactor_over_the_top_at_300_°C_per_s": "2.2e+13", "log10_rate_constant_per_s": {"rev-vdW-DF2": [4.6, 6.2, 7.3], "r²SCAN+rVV10": [3.4, 5.2, 6.5], "optB88-vdW": [4.8, 6.3, 7.4], "RPBE": [6.5, 7.8, 8.6], "range": [3.1, 2.6, 2.1], "range_without_RPBE": [1.4, 1.1, 0.9]}}, "backward": {"rev-vdW-DF2_zero_point_change_to_the_top_eV": -0.04, "rev-vdW-DF2_prefactor_over_the_top_at_300_°C_per_s": "2.4e+13", "log10_rate_constant_per_s": {"rev-vdW-DF2": [6.7, 7.9, 8.7], "r²SCAN+rVV10": [6.1, 7.4, 8.3], "optB88-vdW": [6.7, 7.9, 8.7], "RPBE": [10.1, 10.7, 11.1], "range": [4.0, 3.3, 2.8], "range_without_RPBE": [0.6, 0.5, 0.4]}}, "from_the_gas": {"about": "Of an ideal gas that is trapped at every collision, and then either leaves or takes this step, on 15 sites a nm².", "collisions_per_site_and_s_at_10_Pa": [8600.0, 7800.0, 7200.0], "log10_chance_per_collision": {"rev-vdW-DF2": [0.0, 0.0, 0.0], "r²SCAN+rVV10": [0.0, 0.0, 0.0], "optB88-vdW": [0.0, 0.0, 0.0], "RPBE": [0.0, 0.0, 0.0], "range": [0.0, 0.0, 0.0], "range_without_RPBE": [0.0, 0.0, 0.0]}}}, "in_rev-vdW-DF2": {"apart": {"AlH3(N(CH3)3)*": "Al to 2 Al and 2 Ir; H to 1 Ir (×2)", "AlH3*": "Al to 2 Al and 2 Ir; H to 1 Ir (×2)", "N(CH3)3*": "N to 1 Al"}, "along_the_path": {"before": {"eV_against_the_top_on_the_structures_mesh": -0.91, "parting_Al1–N6_Å": 2.07, "bonded": "Al to 2 Al and 2 Ir; H to 1 Ir (×2)"}, "top": {"eV_against_the_top_on_the_structures_mesh": 0.0, "parting_Al1–N6_Å": 3.74, "bonded": "Al to 2 Al and 2 Ir; H to 1 Ir (×2)"}, "after": {"eV_against_the_top_on_the_structures_mesh": -0.52, "parting_Al1–N6_Å": 4.15, "bonded": "Al to 2 Al and 2 Ir; N to 1 Al; H to 1 Ir (×2)"}}, "at_the_top": {"bonds_to_the_slab_Å": {"Al1–Ir(s)": [2.44, 2.46], "Al1–Al(s)": [2.79, 3.15], "H16–Ir(s)": [1.64], "H17–Ir(s)": [1.65]}, "own_bonds_Å": {"C2–N6": 1.46, "N6–C7": 1.46, "N6–C11": 1.46, "Al1–H15": 1.58}, "bader_charge_e": 0.89, "bader_charges_e": {"Al1": 2.02, "C2": 0.32, "N6": -0.96, "C7": 0.32, "C11": 0.33}, "work_function_eV": {"clean": 5.22, "with_it": 4.57}, "d_band_centre_of_the_bonded_atoms_when_clean_eV": -1.69, "largest_move_of_a_slab_atom_Å": 0.21, "wavenumbers_cm-1": "49i 17 47 55 80 94 134 219 264 278 291 298 345 354 386 411 420 468 532 596 602 816 1020 1023 1033 1083 1084 1168 1249 1252 1387 1389 1416 1425 1429 1431 1446 1453 1458 1910 1920 1933 2812 2821 2833 2954 2961 2968 2999 3011 3017", "structure_Å": "Al1 0.00 0.00 1.84; C2 2.17 -2.23 4.05; H3 1.75 -1.22 4.14; H4 2.51 -2.55 5.06; H5 3.04 -2.19 3.38; N6 1.16 -3.14 3.50; C7 1.72 -4.49 3.41; H8 2.62 -4.48 2.78; H9 1.99 -4.89 4.42; H10 0.99 -5.17 2.95; C11 -0.05 -3.14 4.30; H12 0.14 -3.50 5.34; H13 -0.47 -2.13 4.36; H14 -0.80 -3.80 3.84; H15 -0.11 0.12 3.41; H16 1.68 1.20 1.49; H17 -0.38 -2.03 1.42; Al(s) -1.61 1.16 -0.13; Al(s) 2.03 -1.40 -0.12; Ir(s) -0.69 -1.37 -0.06; Ir(s) 1.10 1.13 -0.04"}}, "doubts": ["Some of these results are doubtful; see the notes after them."], "notes_on_the_results": {"doubts": ["On PET-MAD the molecule broke as it landed in 23 of 112 tries, so it probably also has a faster way to split than this one."]}, "run_times": ["a search for a fragment's poses with the learned potential PET-MAD (81 atoms): 1,036 s on 16 vCPUs (Intel Xeon).", "a search for a step's saddles with the learned potential PET-MAD (81 atoms): 1,773 s on 16 vCPUs (Intel Xeon).", "rev-vdW-DF2 search for a saddle and its ends in our DFT code, with the learned potential PET-MAD choosing the steps (81 atoms): 423 s on 16 vCPUs (AMD EPYC).", "rev-vdW-DF2 relaxation of a slab in our DFT code (64 atoms): 18 s on 16 vCPUs (AMD EPYC).", "rev-vdW-DF2 single point on a slab in our DFT code, with a search for lower electronic states, 3 runs (64 to 81 atoms): 13 to 170 s each on 16 vCPUs (AMD EPYC).", "r²SCAN+rVV10 single point on a slab in our DFT code, with a search for lower electronic states, 2 runs (64 to 81 atoms): 79 to 104 s each on 16 vCPUs (AMD EPYC).", "optB88-vdW single point on a slab in our DFT code, with a search for lower electronic states, 2 runs (64 to 81 atoms): 30 to 39 s each on 16 vCPUs (AMD EPYC).", "RPBE single point on a slab in our DFT code, with a search for lower electronic states, 2 runs (64 to 81 atoms): 19 to 45 s each on 16 vCPUs (AMD EPYC, Intel Xeon).", "searches for saddles and their ends with a learned potential, and not DFT (81 atoms): 34 s on one shared H100.", "rev-vdW-DF2 force constants of an adsorbate by finite differences in our DFT code, 3 runs (81 atoms): 252 to 1,181 s each on 16 vCPUs (AMD EPYC, Intel Xeon)."]}